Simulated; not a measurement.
{"material": "AlN with Zn on 8.33% of the cation sites and Zr on 8.33% of the cation sites, stress-free", "series": ["AlN with 4 X on cation sites and 4 Zr on cation sites, in a cell of 48 formula units, stress-free: the element X changes", "AlN with 4 Zn on cation sites and 4 X on cation sites, in a cell of 48 formula units, stress-free: the element X changes", "AlN with n Zn on cation sites and n Zr on cation sites, in a cell of 48 formula units, stress-free: the number n changes", "Wurtzites with 4 Zn on cation sites and 4 Zr on cation sites, in a cell of 48 formula units, stress-free: the host changes"], "method": "Plane-wave PAW DFT in our DFT code, with static nuclei, in a neutral periodic cell of 48 formula units, Al40Zn4Zr4N48. Structures were searched with the learned potential PET-MAD, which also proposed the steps, and relaxed on r²SCAN+rVV10's forces at the k-point (¼, ¼, ¼). Values in r²SCAN, PBEsol and LDA are each relaxed again in that functional, on its own lattice, and HSE06's are single points on the r²SCAN+rVV10 structures. Energies, gaps and charges are taken on four k-points that include Γ, after a search for lower electronic states, which also tries spin in the main method, and in the others if the gap is narrow. A gap is between the last filled and the first empty level there, a defect's included. The smooth cutoff is centred at 570 eV, or 510 eV in HSE06. The cell's size and c/a are free, and it keeps its hexagonal or cubic shape. The cations are in one fixed quasi-random arrangement. Coordinations are Hoppe's effective ones, with their weighted bond lengths. The layered structure is the wurtzite's own cell, relaxed with each column's mean buckling held at zero, so it needn't be a minimum. Rock salt and zinc blende have a quasi-random arrangement of their own. Two cells' levels are lined up by the mean electrostatic potential at their N atoms. There is no vibrational, surface or interface energy.", "known_errors": ["The checks against measurements give mean differences, for r²SCAN+rVV10 unless another method is named. Our marks were set beforehand. A value's is in brackets, and changes between compositions or stresses have to be within 50% of their size, with 80% going the right way.", "The lattice constant a, against AlScN and GaScN films: 0.8% off on 13 values (mark 1%); the changes are 31% off; 9 of 9 go the right way. This met our marks.", "The ratio c/a, against AlScN, AlBN, GaScN and ZnMgO films: 0.9% off on 20 values (mark 1.5%); the changes are 33% off; 12 of 12 go the right way. This met our marks.", "The HSE06 gap, against AlScN, AlBN, AlYN and ZnMgO films: 12% off on 13 values (mark 10%); the changes are 39% off; 7 of 8 go the right way. This missed our marks.", "The dopant's share past which rock salt is lower than wurtzite, against where it first appears in films: 33% off on 4 values (mark 25%). This missed our marks. It's 49% against 35 to 40% in AlScN, 37% against 58% in ZnMgO, and 19% against 30% in AlCrN.", "Other dopants weren't checked, nor the effects of vacancies or strain.", "VASP's r²SCAN+rVV10 differs by 1% on 7 energies (of 339 meV per formula unit on average).", "In undoped crystals, on 33 energies (of 350 meV per formula unit on average), the differences from the RPA are 3% for r²SCAN+rVV10, 5% for r²SCAN, 9% for PBEsol, 6% for LDA and 4% for HSE06.", "A doped cell's stress-free phases are searched twice, the second time harder. So a lower form may remain.", "Another quasi-random arrangement of the dopants changed 36 energies between phases by 5% on average, and 27 meV per formula unit at most."], "energy_over_the_wurtzite_phase_meV_per_formula_unit": {"layered hexagonal (held flat)": {"r²SCAN+rVV10": 189.5, "r²SCAN": 199.1, "PBEsol": 155.0, "LDA": 153.4, "HSE06": 185.0, "methods_agree_on_the_sign": "yes"}, "rock salt": {"r²SCAN+rVV10": 295.9, "r²SCAN": 339.1, "PBEsol": 208.5, "LDA": 197.9, "HSE06": 290.3, "methods_agree_on_the_sign": "yes"}, "zinc blende": {"r²SCAN+rVV10": 39.4, "r²SCAN": 39.6, "PBEsol": 36.1, "LDA": 36.5, "HSE06": 45.8, "methods_agree_on_the_sign": "yes"}}, "lowest_of_these": {"r²SCAN+rVV10": "wurtzite", "r²SCAN": "wurtzite", "PBEsol": "wurtzite", "LDA": "wurtzite", "HSE06": "wurtzite"}, "changes": {"from": "AlN, stress-free", "the layered hexagonal (held flat) phase's energy over the wurtzite phase's, in meV per formula unit": {"r²SCAN+rVV10": -27.9, "r²SCAN": -28.3, "PBEsol": -29.7, "LDA": -27.8, "HSE06": -30.9, "methods_agree_on_the_sign": "yes"}, "the rock salt phase's energy over the wurtzite phase's, in meV per formula unit": {"r²SCAN+rVV10": -5.0, "r²SCAN": -3.1, "PBEsol": -0.2, "LDA": 3.9, "HSE06": -0.1, "methods_agree_on_the_sign": "no"}, "the zinc blende phase's energy over the wurtzite phase's, in meV per formula unit": {"r²SCAN+rVV10": -8.5, "r²SCAN": -8.7, "PBEsol": -8.4, "LDA": -8.6, "HSE06": -6.5, "methods_agree_on_the_sign": "yes"}, "the wurtzite phase's gap, in eV": {"r²SCAN+rVV10": -2.19, "r²SCAN": -2.18, "PBEsol": -1.77, "LDA": -2.1, "HSE06": -2.1, "methods_agree_on_the_sign": "yes"}, "the wurtzite phase's last filled and first empty levels, in eV": {"HSE06": [0.73, -1.37]}}, "phases": {"wurtzite": {"search": "PET-MAD relaxed 51 starts, of which 51 kept this phase, and r²SCAN+rVV10 refined 2.", "r²SCAN+rVV10": {"a_A": 3.165, "c_A": 5.012, "c_over_a": 1.584, "mean_u": 0.3852, "least_and_most_buckling_of_a_column_A": [0.34, 0.65], "volume_per_cation_site_A3": 21.74, "by_element": {"Al": {"coordination": 4.0, "bond_A": 1.895, "bader_charge_e": 2.5}, "Zn": {"coordination": 3.9, "bond_A": 2.036, "bader_charge_e": 1.09}, "Zr": {"coordination": 4.0, "bond_A": 2.056, "bader_charge_e": 2.29}, "N": {"coordination": 3.9, "bond_A": 1.913, "bader_charge_e": -2.36}}}, "r²SCAN": {"a_A": 3.169, "c_A": 5.021}, "PBEsol": {"a_A": 3.171, "c_A": 5.015}, "LDA": {"a_A": 3.147, "c_A": 4.974}, "gap_eV": {"r²SCAN+rVV10": 2.7, "r²SCAN": 2.72, "PBEsol": 2.34, "LDA": 2.32, "HSE06": 3.53}}, "layered hexagonal (held flat)": {"r²SCAN+rVV10": {"a_A": 3.337, "c_A": 4.267, "c_over_a": 1.279, "mean_u": 0.5, "least_and_most_buckling_of_a_column_A": [0.0, 0.0], "volume_per_cation_site_A3": 20.57, "by_element": {"Al": {"coordination": 4.4, "bond_A": 1.948, "bader_charge_e": 2.52}, "Zn": {"coordination": 4.7, "bond_A": 2.077, "bader_charge_e": 1.15}, "Zr": {"coordination": 4.8, "bond_A": 2.086, "bader_charge_e": 2.32}, "N": {"coordination": 4.4, "bond_A": 1.966, "bader_charge_e": -2.39}}}, "r²SCAN": {"a_A": 3.34, "c_A": 4.276}, "PBEsol": {"a_A": 3.347, "c_A": 4.265}, "LDA": {"a_A": 3.321, "c_A": 4.224}, "gap_eV": {"r²SCAN+rVV10": 2.4, "r²SCAN": 2.41, "PBEsol": 2.04, "LDA": 2.02, "HSE06": 3.17}, "last_filled_and_first_empty_levels'_shifts_from_the_wurtzite_phase_eV": {"HSE06": [0.69, 0.33]}}, "rock salt": {"search": "PET-MAD relaxed 51 starts, of which 51 kept this phase, and r²SCAN+rVV10 refined 2.", "r²SCAN+rVV10": {"a_A": 4.127, "volume_per_cation_site_A3": 17.57, "by_element": {"Al": {"coordination": 5.9, "bond_A": 2.038, "bader_charge_e": 2.54}, "Zr": {"coordination": 5.9, "bond_A": 2.145, "bader_charge_e": 2.37}, "Zn": {"coordination": 5.8, "bond_A": 2.14, "bader_charge_e": 1.19}, "N": {"coordination": 5.8, "bond_A": 2.053, "bader_charge_e": -2.41}}}, "r²SCAN": {"a_A": 4.132}, "PBEsol": {"a_A": 4.133}, "LDA": {"a_A": 4.099}, "gap_eV": {"r²SCAN+rVV10": 2.27, "r²SCAN": 2.29, "PBEsol": 1.83, "LDA": 1.79, "HSE06": 3.05}, "last_filled_and_first_empty_levels'_shifts_from_the_wurtzite_phase_eV": {"HSE06": [0.31, -0.17]}}, "zinc blende": {"search": "PET-MAD relaxed 51 starts, of which 51 kept this phase, and r²SCAN+rVV10 refined 2.", "r²SCAN+rVV10": {"a_A": 4.434, "volume_per_cation_site_A3": 21.79, "by_element": {"Al": {"coordination": 4.0, "bond_A": 1.896, "bader_charge_e": 2.49}, "Zr": {"coordination": 4.0, "bond_A": 2.049, "bader_charge_e": 2.26}, "Zn": {"coordination": 4.0, "bond_A": 2.034, "bader_charge_e": 1.06}, "N": {"coordination": 3.9, "bond_A": 1.913, "bader_charge_e": -2.35}}}, "r²SCAN": {"a_A": 4.44}, "PBEsol": {"a_A": 4.441}, "LDA": {"a_A": 4.406}, "gap_eV": {"r²SCAN+rVV10": 2.3, "r²SCAN": 2.33, "PBEsol": 1.89, "LDA": 1.89, "HSE06": 3.04}, "last_filled_and_first_empty_levels'_shifts_from_the_wurtzite_phase_eV": {"HSE06": [0.25, -0.24]}}}, "r²SCAN+rVV10_structure_of_the_wurtzite_phase": {"cell_A": [[9.494, 0.0, 0.0], [0.0, 10.963, 0.0], [0.0, 0.0, 10.024]], "fractional_positions": {"Al": "0.9992 0.9999 0.9981; 0.1656 0.2466 0.9986; 0.0020 0.1611 0.2511; 0.1654 0.4078 0.2493; 0.9994 0.9990 0.5018; 0.1639 0.2443 0.5020; 0.0001 0.1653 0.7498; 0.1632 0.4120 0.7542; 0.0053 0.5030 0.9944; 0.1601 0.7558 0.9936; 0.0021 0.6733 0.2540; 0.1637 0.9258 0.2515; 0.9974 0.5007 0.5082; 0.1625 0.7588 0.5049; 0.0004 0.6682 0.7497; 0.1658 0.9200 0.7505; 0.3329 0.0008 0.9967; 0.5011 0.2470 0.9987; 0.3319 0.1669 0.2498; 0.5007 0.4021 0.2472; 0.5033 0.2422 0.5015; 0.3340 0.1645 0.7502; 0.3326 0.4921 0.9976; 0.4992 0.7563 0.9884; 0.4995 0.9301 0.2542; 0.5010 0.7592 0.5103; 0.4992 0.9209 0.7508; 0.8324 0.2439 0.9927; 0.6659 0.1588 0.2517; 0.6688 0.9984 0.5008; 0.8335 0.2452 0.5061; 0.6651 0.1647 0.7502; 0.8345 0.4156 0.7547; 0.6622 0.4984 0.9890; 0.8381 0.7539 0.9925; 0.8368 0.9235 0.2521; 0.6718 0.4976 0.5128; 0.8367 0.7528 0.5080; 0.6686 0.6689 0.7515; 0.8343 0.9186 0.7509", "Zn": "0.3320 0.0027 0.5028; 0.5019 0.4091 0.7537; 0.3310 0.6713 0.7568; 0.6670 0.9998 0.9999", "Zr": "0.3268 0.6699 0.2265; 0.3352 0.4965 0.5008; 0.8377 0.4120 0.2424; 0.6680 0.6747 0.2471", "N": "0.9995 0.0024 0.1890; 0.1618 0.2470 0.1894; 0.9976 0.1650 0.4411; 0.1503 0.4107 0.4381; 0.9991 0.0023 0.6904; 0.1651 0.2486 0.6919; 0.0004 0.1659 0.9395; 0.1651 0.4133 0.9438; 0.0156 0.5099 0.1870; 0.1501 0.7637 0.1859; 0.9992 0.6647 0.4432; 0.1549 0.9153 0.4363; 0.0000 0.4994 0.6966; 0.1559 0.7570 0.6912; 0.0006 0.6659 0.9391; 0.1651 0.9191 0.9416; 0.3309 0.0029 0.1907; 0.5030 0.2414 0.1907; 0.3321 0.1817 0.4354; 0.5196 0.4096 0.4372; 0.3310 0.0001 0.7028; 0.4998 0.2371 0.6864; 0.3323 0.1683 0.9428; 0.4980 0.4143 0.9553; 0.3335 0.4815 0.1985; 0.5008 0.7699 0.1812; 0.3336 0.6801 0.4399; 0.5102 0.9141 0.4393; 0.3220 0.4958 0.6979; 0.5090 0.7548 0.6956; 0.3296 0.6637 0.9760; 0.4899 0.9153 0.9369; 0.6696 0.9979 0.2031; 0.8341 0.2354 0.1861; 0.6712 0.1650 0.4416; 0.8349 0.4152 0.4493; 0.6695 0.9997 0.6907; 0.8344 0.2507 0.6944; 0.6661 0.1761 0.9361; 0.8363 0.4169 0.9511; 0.6551 0.4960 0.1834; 0.8465 0.7579 0.1863; 0.6677 0.6651 0.4529; 0.8353 0.9143 0.4427; 0.6779 0.5046 0.6978; 0.8347 0.7507 0.6948; 0.6677 0.6678 0.9474; 0.8443 0.9132 0.9368"}}, "run_times": ["one phase's search with PET-MAD, and its r²SCAN+rVV10 relaxations in our DFT code, 6 runs (96 atoms): 114 to 377 s each on 8 vCPUs (AMD EPYC, Intel Xeon).", "one route's r²SCAN+rVV10 relaxations and elastic bands in our DFT code, with starts and steps from PET-MAD (96 atoms): 920 s on 8 vCPUs (Intel Xeon).", "r²SCAN+rVV10 single points in our DFT code, with a search for lower electronic states and Bader charges (96 atoms): 1,346 s on 8 vCPUs (Intel Xeon).", "the phases, bands and saddle relaxed again in r²SCAN, in our DFT code, with steps from PET-MAD (96 atoms): 349 s on 8 vCPUs (Intel Xeon).", "r²SCAN single points in our DFT code, with a search for lower electronic states (96 atoms): 251 s on 8 vCPUs (Intel Xeon).", "the phases, bands and saddle relaxed again in PBEsol, in our DFT code, with steps from PET-MAD (96 atoms): 293 s on 8 vCPUs (Intel Xeon).", "PBEsol single points in our DFT code, with a search for lower electronic states (96 atoms): 60 s on 8 vCPUs (Intel Xeon).", "the phases, bands and saddle relaxed again in LDA, in our DFT code, with steps from PET-MAD (96 atoms): 778 s on 8 vCPUs (Intel Xeon).", "LDA single points in our DFT code, with a search for lower electronic states (96 atoms): 72 s on 8 vCPUs (Intel Xeon).", "HSE06 single points in our DFT code, with a search for lower electronic states (96 atoms): 1,068 s on 16 vCPUs (Intel Xeon)."]}